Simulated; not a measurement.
{"formula": "SiSe2", "space_group": "Ibam", "property": "vacancy", "of": {"defect": "Si vacancy", "charge": 0}, "method": {"name": "r²SCAN+rVV10 supercell, relaxed in a fixed cell", "program": "dft", "known_error": "In 25 pure metals the vacancy's energy was 0.3 eV from the measured one on average and up to 1.1 eV off, and five vacancies other than O's in compounds with a gap were 0.2 to 1.1 eV too low; no alloy or metallic compound was checked, and of magnetic compounds only two oxides, whose O vacancies were 0.3 and 0.9 eV too high."}, "notes": ["It is in a supercell of 72 atoms that repeats every 11.3 Å.", "In the compound the chemical potential of Si is at most its element's, and wherever it is lower, the vacancy costs less by as much.", "Only the neutral defect was calculated, though in a crystal with a gap a charged one may cost less.", "The remaining notes are on the crystal's structure and ground state.", "A real form can lie above another if it is made at high pressure or temperature. DFT can also misrank two forms, as r²SCAN puts rutile above anatase, and hcp Co above bcc.", "The gap in r²SCAN+rVV10 is typically 20 to 30% too narrow, by our tests."], "caution": "Some of these results are doubtful; see the notes after them.", "values": {"formation_energy_with_its_atom_put_in_its_element_eV": 3.62, "element_as": "Si (space group Fd-3m)", "change_of_net_moment_muB": 0.0}, "structure": {"cell": {"a": 5.999, "b": 9.57, "c": 5.849}, "sites": [["Si", "4a", 0, 0, 0.25], ["Se", "8j", 0.2146, 0.1244, 0]], "relaxed_in": "r²SCAN+rVV10", "starting_structure": "a measured one from the Crystallography Open Database"}, "ground_state": {"method": "r²SCAN+rVV10", "program": "dft", "energy_above_hull_meV_per_atom": 15, "magnetic_order": "none"}, "notes_on_the_results": {"notes": ["With no atom moved, it would take 5.72 eV in a run without spin, and perhaps far less with spin.", "Relaxing moves the nearest atoms: 4 Se by 0.29 Å inwards. That counts only the distance from the site, and the whole move is up to 0.76 Å. The distances that shorten by 0.4 Å or more, to under 3.6 Å, are 2 Se–Se from 3.77 to 2.39 Å.", "The crystal's gap in r²SCAN+rVV10 is 2.01 eV, and the vacancy leaves no level deep in it, and no free electrons or holes. Its empty levels lie down to about 0.2 eV under the conduction band.", "A learned potential (PET-OMat) gave DFT its first guess. It also pushed the atoms around this vacancy to look for other minima, and the lowest that it reached in that way led DFT to the form that counts. Such a search can miss a still lower one. Five further starting structures for DFT had a new bond or two between the vacancy's anions. Those gave no clearly lower form. Also relaxed: the same site from its first guess, 0.42 eV higher (its largest move is Se's 0.51 Å, its shortest new contact is Se–Se at 2.51 Å and its highest filled level lies about 0.6 eV above the valence band); the same site from a starting structure with bonded anions, 0.73 eV higher (its largest move is Se's 1.19 Å and its shortest new contact is Se–Se at 2.34 Å).", "The remaining notes are on the crystal's structure and ground state.", "The crystal lies 15 meV per atom above another structure of this formula, one built by analogy with a form of SiS₂, in space group P2_1/c, whose strongest bonds, judged by their lengths, form layers."]}, "run_times": {"this_property": ["The learned potential PET-OMat, relaxations of a supercell with a vacancy (71 atoms, 1 defect position): 85 s on 16 vCPUs (AMD EPYC).", "r²SCAN+rVV10 relaxation in a fixed cell, 9 runs (4 k-points): from 33 s (71 atoms, 8 steps) to 98 s (71 atoms, 13 steps) on 16 vCPUs, summing to 8.7 min.", "r²SCAN+rVV10 single point, 18 runs (71 atoms): from 21 s (4 k-points) to 62 s (4 k-points, spin-polarised) on 16 vCPUs, summing to 13 min.", "r²SCAN+rVV10 single point, 2 runs (6 atoms): 4 s (48 k-points) and 5 s (192 k-points) on 4 vCPUs.", "Together these used 6.0 vCPU-hours.", "Its runs, timed or not, include those on the perfect crystal, but not any shared ones behind its element's energy."]}}